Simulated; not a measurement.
{"material": "A free film of antipolar orthorhombic (Pbca) Hf0.5Zr0.5O2 with (100) faces, 6 layers of cations thick, at its crystal's own lattice, with 1 × (HCl taken up) on each face of the cell", "series": ["A free film of antipolar orthorhombic (Pbca) Hf0.5Zr0.5O2 with (100) faces, 6 layers of cations thick, at its crystal's own lattice, with both faces ended alike. What changes is the ending.", "A free film of Hf0.5Zr0.5O2 with faces that come from the fluorite cube's {100}, 6 layers of cations thick, at its crystal's own lattice, with 1 × (HCl taken up) on each face of the cell. What changes is the phase and its face.", "A free film of a compound in the phase antipolar orthorhombic (Pbca) with (100) faces, 6 layers of cations thick, at its crystal's own lattice, with 1 × (HCl taken up) on each face of the cell. What changes is the compound.", "A free film of antipolar orthorhombic (Pbca) Hf0.5Zr0.5O2 with (100) faces, 6 layers of cations thick, at its crystal's own lattice, with n × (HCl taken up) on each face of the cell. What changes is the number n."], "method": "Plane-wave PAW DFT in VASP 6.6.1, with static nuclei and a 600 eV cutoff, on a neutral periodic film of Zr6Hf6O24Cl2H2 with 14 Å of vacuum and a dipole correction. It was cut from the crystal's r²SCAN+rVV10 structure (indexed on a cell of 10.023, 5.238 and 5.063 Å at 90.0°, 90.0° and 90.0°), with a face of 5.063 × 5.238 Å at 90.0°. Hf and Zr fill alternate planes, which cross the film. Energies are on a 2×2 k-mesh that is shifted off Γ. Levels are on a 2×2 one with Γ, which can miss a band's edge, and so are HSE06's energies, as differences from r²SCAN+rVV10's. One-shot HSE06 is HSE06's energy and levels on r²SCAN+rVV10's orbitals, without self-consistency. There is no vibrational energy, substrate or electrode. The learned potential PET-MAD, with an electrostatic term of ours, relaxed 423 arrangements of a face on 1 cut of the crystal, with the inside held, and then 48 whole films. It also relaxed 11 starts made from the forms that like films take at another thickness or strain, in a smaller cell or in a like compound, or from its own with Hf and Zr exchanged. With steps from PET-MAD, r²SCAN+rVV10 relaxed 3 structures, and this is the lowest that keeps the phase. The others ended +0.03 and +0.04 eV from it. No larger cell was searched, and no other phase unless this film or a like one fell into it. Every atom was free, with no symmetry. The other functionals' values are single points on that structure and on its crystal's. By our own marks, a film keeps its phase if at most a twentieth of its middle layers' bonds break, as few are new, and as vectors they lie within 0.35 Å of the crystal's on average. A bond that moves by over 1.2 Å counts as broken.", "known_errors": ["We have no measured energy for this sort of ending.", "The crystals' ionisation energies in HSE06, one-shot or self-consistent, against 9 from photoemission on oxides and GaN: 7% off on average (our mark is 10%), and 3 are too large in size; the changes between them are 71% off (mark 50%), and 24 of 27 go the right way. This missed our marks.", "A search with twice the effort, from another seed, found a lower form, by over 0.02 J/m², in 3 of 34 films with an ending or moved ions that keep their phase. The largest gain was 0.09 J/m², or 8% of their mean surface energy.", "The records give the forms so found, but a film with no such start may have missed as much.", "With hydrogen on the faces, the levels depend on which of several nearly tied arrangements is lowest. In 33 of our first 94 watered films with several forms, those within 0.1 eV of each other differed by over 0.5 eV in the vacuum's step, and by up to 1.9 eV, or 30% of an ionisation energy.", "In PBEsol, Quantum ESPRESSO's energies for each area differ from VASP's by 1.1% on average, in 82 of our bare films.", "On average over the 306 of our bare Hf0.5Zr0.5O2 films that had both, one-shot HSE06 differs from self-consistent HSE06 by 0.2% in the energy for each area, +0.05 eV (+0.6%) in the ionisation energy and +0.13 eV (+2.4%) in the gap."], "doubts": ["Some of these results are doubtful; see the notes after them."], "thickness_at_the_crystal's_density_nm": 1.5, "r²SCAN+rVV10_phase": "Of the 40 bonds that its middle has as cut, it has broken 0, and it has made 0 new. As vectors they lie 0.02 Å from the crystal's. The coordination there is 6.9. So it keeps its phase.", "energies": {"about": "The film's energy over that of its crystal and the gases, for the area of its two faces, so it's their mean. The cell takes up 2 HCl, as free molecules at 0 K.", "surface_energy_J_per_m2": {"r²SCAN+rVV10": 0.895, "r²SCAN": 0.77, "PBEsol": 0.664, "LDA": 0.645, "one-shot HSE06": 0.723, "HSE06": 0.718, "spread_as_percent_of_the_main_value": 28}, "the_compound's_usual_phase": "monoclinic (P2₁/c)", "the_film's_energy_over_that_phase's_crystal_and_the_gases_meV_per_cation": {"r²SCAN+rVV10": 268.4, "r²SCAN": 253.3, "PBEsol": 224.2, "LDA": 204.8, "one-shot HSE06": 254.4, "HSE06": 253.5}, "its_own_crystal's_part_of_that_meV_per_cation": {"r²SCAN+rVV10": 21.6, "r²SCAN": 40.9, "PBEsol": 40.9, "LDA": 26.8, "one-shot HSE06": 54.8, "HSE06": 55.4}, "coverage": "3.77 × (HCl taken up) per nm²", "energy_of_the_change_from_the_bare_film_eV": {"for": "each (HCl taken up)", "r²SCAN+rVV10": -2.218, "r²SCAN": -2.012, "PBEsol": -1.929, "LDA": -2.328, "one-shot HSE06": -1.862, "HSE06": -1.862, "methods_agree_on_the_sign": "yes"}}, "r²SCAN+rVV10_stress": {"about": "The film's stress beyond its crystal's, as the mean of its two faces. It's positive where a face would shrink, and x is along the cell's first axis.", "surface_stress_N_per_m": {"xx": -1.51, "yy": -0.9, "xy": -0.01}}, "levels_eV": {"the_top's_vacuum_over_the_bottom's": {"r²SCAN+rVV10": 0.0, "r²SCAN": 0.0, "PBEsol": 0.0, "LDA": 0.0, "HSE06": 0.0}, "about_the_edges": "Against the vacuum beside each face. The film's own edges are its last filled and first empty levels, wherever in the film they lie. The crystal's edges are those of the bulk, placed by the mean potential at the middle layers' cations, so they leave out surface states and confinement.", "the_film's_own_edges": {"r²SCAN+rVV10": {"top": {"ionisation_energy": 7.69, "electron_affinity": 3.74}, "bottom": {"ionisation_energy": 7.69, "electron_affinity": 3.74}, "gap": 3.95}, "one-shot HSE06": {"top": {"ionisation_energy": 8.38, "electron_affinity": 3.27}, "bottom": {"ionisation_energy": 8.38, "electron_affinity": 3.27}, "gap": 5.11}, "HSE06": {"top": {"ionisation_energy": 8.35, "electron_affinity": 3.37}, "bottom": {"ionisation_energy": 8.35, "electron_affinity": 3.37}, "gap": 4.98}}, "the_crystal's_edges": {"r²SCAN+rVV10": {"top": {"ionisation_energy": 8.37, "electron_affinity": 3.89}, "bottom": {"ionisation_energy": 8.37, "electron_affinity": 3.89}, "gap": 4.48}, "one-shot HSE06": {"top": {"ionisation_energy": 9.13, "electron_affinity": 3.42}, "bottom": {"ionisation_energy": 9.13, "electron_affinity": 3.42}, "gap": 5.71}, "HSE06": {"top": {"ionisation_energy": 9.14, "electron_affinity": 3.53}, "bottom": {"ionisation_energy": 9.14, "electron_affinity": 3.52}, "gap": 5.62}}, "change_in_the_crystal's_ionisation_energy_from_the_bare_film_as_the_faces'_mean": {"r²SCAN+rVV10": 0.53, "one-shot HSE06": 0.53, "HSE06": 0.55, "methods_agree_on_the_sign": "yes"}}, "r²SCAN+rVV10_structure": {"about": "Coordinations are Hoppe's effective ones, with their weighted bond lengths. An anion's charge is Bader's, with its hydrogens'. A face's anions are those down to 1.2 Å under its outer layer of cations.", "space_group_within_0.05_A": "P2_1", "its_cut_leaves_two_like_faces": true, "the_crystal": {"coordination": 6.9, "bond_A": 2.141, "bader_charge_e": 2.67, "anions": ["8 O on 3 cations at 2.11 Å, -1.33 e", "8 O on 4 cations at 2.18 Å, -1.34 e"]}, "layers_of_cations_from_the_top": {"coordination": [6.3, 6.8, 6.9, 6.9, 6.8, 6.3], "bond_A": [2.159, 2.141, 2.142, 2.142, 2.141, 2.159], "bader_charge_e": [2.62, 2.67, 2.67, 2.67, 2.67, 2.62]}, "spacings_between_them_A": [2.321, 2.701, 2.313, 2.701, 2.321], "their_changes_from_the_crystal's_percent": [0.4, 0.1, 0.0, 0.1, 0.4], "each_face's_anions_and_any_foreign_ones_inside": {"top": ["1 Cl on 2 cations at 2.74 Å, -0.69 e", "1 O on 2 cations at 1.94 Å, -1.17 e", "2 O on 4 cations at 2.19 Å, -1.36 e", "1 OH on 2 cations at 2.13 Å, -0.67 e"], "bottom": ["1 Cl on 2 cations at 2.74 Å, -0.69 e", "1 O on 2 cations at 1.94 Å, -1.17 e", "2 O on 4 cations at 2.19 Å, -1.36 e", "1 OH on 2 cations at 2.13 Å, -0.67 e"]}, "cell_A": [[5.063, 0.0, 0.0], [0.0, 5.238, 0.0], [0.0, 0.0, 30.2]], "fractional_positions": {"Cl": "0.9770 0.6904 0.7681; 0.5195 0.1901 0.2319", "H": "0.6850 0.4245 0.7611; 0.8131 0.9245 0.2390", "O": "0.5715 0.3246 0.7413; 0.0808 0.1694 0.7357; 0.4994 0.7566 0.6769; 0.0028 0.7295 0.6713; 0.4926 0.2404 0.6600; 0.9929 0.2497 0.6563; 0.8716 0.8764 0.5963; 0.3707 0.6282 0.5963; 0.3698 0.1286 0.5707; 0.8702 0.3789 0.5687; 0.4985 0.7362 0.5077; 0.0040 0.7590 0.5075; 0.4942 0.2590 0.4926; 0.9996 0.2362 0.4923; 0.6279 0.8788 0.4314; 0.1284 0.6286 0.4293; 0.1275 0.1282 0.4038; 0.6266 0.3764 0.4038; 0.5052 0.7498 0.3438; 0.0054 0.7404 0.3401; 0.4953 0.2296 0.3288; 0.9988 0.2566 0.3232; 0.4173 0.6692 0.2644; 0.9263 0.8251 0.2588", "Zr": "0.7736 0.0368 0.7057; 0.7401 0.5333 0.6270; 0.7454 0.0319 0.5384; 0.7527 0.5320 0.4616; 0.7581 0.0334 0.3731; 0.7243 0.5368 0.2944", "Hf": "0.2405 0.4528 0.7036; 0.2491 0.9597 0.6285; 0.2440 0.4619 0.5382; 0.2542 0.9620 0.4618; 0.2490 0.4598 0.3715; 0.2576 0.9529 0.2965"}}, "notes_on_the_results": {"doubts": ["The bare film that its change counts from is only metastable, 0.36 J/m² over one that has left the phase, in r²SCAN+rVV10."]}, "run_times": ["a crystal's r²SCAN+rVV10 relaxation in VASP, with steps from PET-MAD, 2 runs (12 to 24 atoms): 255 to 776 s each on 16 vCPUs (AMD EPYC).", "a search of the faces with the learned potential PET-MAD, 5 runs (36 to 40 atoms): 137 to 220 s each on 16 vCPUs (AMD EPYC, Intel Xeon).", "a film's r²SCAN+rVV10 relaxation in VASP, with steps from PET-MAD, 7 runs (36 to 40 atoms): 501 to 788 s each on 16 vCPUs (AMD EPYC, Intel Xeon).", "relaxations with the learned potential PET-MAD, 9 runs (36 to 40 atoms): 25 to 100 s each on 8 vCPUs (AMD EPYC, Intel Xeon).", "a film's single points in VASP, in r²SCAN+rVV10, r²SCAN, PBEsol and the LDA, with Bader's charges by critic2, 2 runs (36 to 40 atoms): 574 to 619 s each on 16 vCPUs (AMD EPYC).", "a film's one-shot HSE06 single point in VASP, after one in r²SCAN+rVV10, 2 runs (36 to 40 atoms): 341 to 405 s each on 16 vCPUs (AMD EPYC, Intel Xeon).", "a film's HSE06 single point in VASP, after one in r²SCAN+rVV10, 2 runs (36 to 40 atoms): 1,711 to 2,668 s each on 32 vCPUs (Intel Xeon).", "a crystal's single points in VASP, in r²SCAN+rVV10, r²SCAN, PBEsol and the LDA, with Bader's charges by critic2 (24 atoms): 262 s on 8 vCPUs (Intel Xeon).", "a crystal's one-shot HSE06 single point in VASP, after one in r²SCAN+rVV10, 2 runs (24 atoms): 183 to 281 s each on 16 vCPUs (AMD EPYC, Intel Xeon).", "a crystal's HSE06 single point in VASP, after one in r²SCAN+rVV10, 3 runs (12 to 24 atoms): 929 to 4,930 s each on 32 vCPUs (AMD EPYC).", "a crystal's single points in VASP, in r²SCAN+rVV10, r²SCAN, PBEsol and the LDA, with Bader's charges by critic2, 2 runs (12 to 24 atoms): 322 to 505 s each on 16 vCPUs (AMD EPYC).", "a crystal's one-shot HSE06 single point in VASP, after one in r²SCAN+rVV10 (12 atoms): 210 s on 8 vCPUs (AMD EPYC).", "a molecule's r²SCAN+rVV10 relaxation in VASP, and its single points in the other functionals (2 atoms): 239 s on 16 vCPUs (AMD EPYC)."]}